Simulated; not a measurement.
{"series": "ZrO2 with 2 X on cation sites, 2 Ga on cation sites and 2 anion vacancies, in a cell of 32 formula units, stress-free", "what_changes": "the element X", "about": "These values are gathered from the members' own records, and the series may have further members that aren't given here. A pair of members is compared in the methods that have both. The methods disagree on it if two put it in opposite orders, each by more than any stated margin, and it's otherwise too close to tell if one is within that margin. Signs are counted likewise. A percentage is null where the mean size is within the margin. Agreement between methods doesn't show that they're right.", "quantities": [{"quantity": "the monoclinic (P2₁/c) phase's energy over the polar phase's, in meV per formula unit", "methods_and_checks": ["DFT, from structures that the learned potential PET-MAD proposed. Each semilocal functional has its own relaxations, and any other method is a single point on those of r²SCAN+rVV10. The nearest checks against measurements follow, for r²SCAN+rVV10. The tetragonal phase's energy over the monoclinic's at 0 K, against the heats of that change in hot HfO2 and ZrO2: 28% too high on 2 values (mark 30%); the change is 98% off. This missed our marks. Whether the dopants with which one lab found a high remanent polarisation (Y, La, Sr, Ba, Nd, Sm and Er) favour polar over monoclinic HfO2, at 6.25%, more than those with a low one (Al, Ga, In, Mg, Co and Ni): 42 of 42 pairs go the right way. This met our marks. The order within either group wasn't tested. Which way HfO2's phases move with more Y, Sr, Ba, Mg or Ce, against experiment: 5 of 6 go the right way. This met our marks. The wrong one is Mg's."], "members": [{"member": "La", "note": "The polar phase isn't kept in LDA. Its own record lists a doubt. The cell that is listed as the polar phase is strongly distorted, and lies 38% of the way to the tetragonal phase.", "r²SCAN": -22.6, "PBEsol": -24.5, "HSE06": -34.2}, {"member": "Al", "note": "Its own record lists a doubt. The cell that is listed as the polar phase is strongly distorted, and lies 32% of the way to the tetragonal phase.", "r²SCAN": -41.4, "PBEsol": -45.3, "LDA": -34.8, "HSE06": -53.3}, {"member": "Y", "note": "The polar phase isn't kept in LDA.", "r²SCAN": -33.5, "PBEsol": -34.3, "HSE06": -45.4}, {"member": "Gd", "note": "The polar phase isn't kept in LDA.", "r²SCAN": -30.0, "PBEsol": -32.1, "HSE06": -43.4}]}, {"quantity": "the tetragonal (P4₂/nmc) phase's energy over the polar phase's, in meV per formula unit", "methods_and_checks": ["DFT, from structures that the learned potential PET-MAD proposed. Each semilocal functional has its own relaxations, and any other method is a single point on those of r²SCAN+rVV10. The nearest checks against measurements follow, for r²SCAN+rVV10. The tetragonal phase's energy over the monoclinic's at 0 K, against the heats of that change in hot HfO2 and ZrO2: 28% too high on 2 values (mark 30%); the change is 98% off. This missed our marks. Whether the dopants with which one lab found a high remanent polarisation (Y, La, Sr, Ba, Nd, Sm and Er) favour polar over monoclinic HfO2, at 6.25%, more than those with a low one (Al, Ga, In, Mg, Co and Ni): 42 of 42 pairs go the right way. This met our marks. The order within either group wasn't tested. Which way HfO2's phases move with more Y, Sr, Ba, Mg or Ce, against experiment: 5 of 6 go the right way. This met our marks. The wrong one is Mg's."], "members": [{"member": "La", "note": "The polar phase isn't kept in LDA. Its own record lists a doubt. The cell that is listed as the polar phase is strongly distorted, and lies 38% of the way to the tetragonal phase.", "r²SCAN": -30.0, "PBEsol": -34.3, "HSE06": -30.9}, {"member": "Al", "note": "Its own record lists a doubt. The cell that is listed as the polar phase is strongly distorted, and lies 32% of the way to the tetragonal phase. The cell that is listed as tetragonal is so only on average. It has distorted with the cell's own period, and only 62% of the Hf and Zr that could have eight bonds keep them. An undistorted tetragonal phase would lie higher.", "r²SCAN": -20.3, "PBEsol": -23.9, "LDA": -37.3, "HSE06": -18.2}, {"member": "Y", "note": "The polar phase isn't kept in LDA.", "r²SCAN": -24.3, "PBEsol": -29.5, "HSE06": -22.5}, {"member": "Gd", "note": "The polar phase isn't kept in LDA.", "r²SCAN": -26.6, "PBEsol": -32.1, "HSE06": -24.9}]}, {"quantity": "the polar phase's gap, in eV", "methods_and_checks": ["DFT, from structures that the learned potential PET-MAD proposed. Each semilocal functional has its own relaxations, and any other method is a single point on those of r²SCAN+rVV10. The gap counts a defect's level. The nearest checks against measurements follow. The HSE06 gap, against a film of Hf0.5Zr0.5O2: 6% too high on 1 value (mark 10%). This met our marks."], "members": [{"member": "La", "note": "The polar phase isn't kept in LDA. Its own record lists a doubt. The cell that is listed as the polar phase is strongly distorted, and lies 38% of the way to the tetragonal phase.", "r²SCAN+rVV10": 3.98, "r²SCAN": 4.03, "PBEsol": 3.54, "HSE06": 5.1}, {"member": "Al", "note": "Its own record lists a doubt. The cell that is listed as the polar phase is strongly distorted, and lies 32% of the way to the tetragonal phase.", "r²SCAN+rVV10": 4.32, "r²SCAN": 4.33, "PBEsol": 3.8, "LDA": 3.8, "HSE06": 5.44}, {"member": "Y", "note": "The polar phase isn't kept in LDA.", "r²SCAN+rVV10": 4.02, "r²SCAN": 4.05, "PBEsol": 3.56, "HSE06": 5.13}, {"member": "Gd", "note": "The polar phase isn't kept in LDA.", "r²SCAN+rVV10": 3.99, "r²SCAN": 4.06, "PBEsol": 3.54, "HSE06": 5.11}], "agreement": {"margin": 0.03, "all methods": {"on_each_member's_sign": {"agree": 4, "disagree": 0}, "on_each_pair's_order": {"agree": 3, "disagree": 0, "too_close_to_tell": 3}}, "r²SCAN against r²SCAN+rVV10": {"on_each_member's_sign": {"agree": 4, "disagree": 0}, "on_each_pair's_order": {"agree": 3, "disagree": 0, "too_close_to_tell": 3}, "mean_difference": 0.04, "mean_absolute_difference_as_percent_of_the_mean_size": 1.0, "mean_absolute_difference_in_changes_between_members_as_percent_of_their_mean_size": 19.0}, "PBEsol against r²SCAN+rVV10": {"on_each_member's_sign": {"agree": 4, "disagree": 0}, "on_each_pair's_order": {"agree": 3, "disagree": 0, "too_close_to_tell": 3}, "mean_difference": -0.468, "mean_absolute_difference_as_percent_of_the_mean_size": 11.5, "mean_absolute_difference_in_changes_between_members_as_percent_of_their_mean_size": 23.8}, "HSE06 against r²SCAN+rVV10": {"on_each_member's_sign": {"agree": 4, "disagree": 0}, "on_each_pair's_order": {"agree": 3, "disagree": 0, "too_close_to_tell": 3}, "mean_difference": 1.12, "mean_absolute_difference_as_percent_of_the_mean_size": 27.4, "mean_absolute_difference_in_changes_between_members_as_percent_of_their_mean_size": 2.9}}}, {"quantity": "the barrier to uniform reversal across the cation planes, in meV per formula unit", "methods_and_checks": ["DFT, from structures that the learned potential PET-MAD proposed. Each semilocal functional has its own relaxations, and any other method is a single point on those of r²SCAN+rVV10. A barrier is its top over the starting state, so it leaves out the larger climb from any lower structure on the way. Barriers have no measured values. The nearest checks against measurements follow, for r²SCAN+rVV10. The steepest slope of a uniform reversal's energy against its polarisation, on the route where it's least, against the coercive fields along c of (111) HfO2 films with Ce, Y or Zr: 7.7 times as large on 5 values (mark 50%). This missed our marks. Films switch by nuclei and moving walls."], "members": [{"member": "La", "note": "No value, as the reversed state relaxed to a structure nearer to the tetragonal phase."}, {"member": "Al", "note": "Its own record lists a doubt. The cell that is listed as the polar phase is strongly distorted, and lies 32% of the way to the tetragonal phase. On the route across the cation planes, in r²SCAN+rVV10, r²SCAN, PBEsol and LDA, an atom ends on another site than its own, as when it fills a vacancy. That hop is part of the route's energies and of the charge that it moves.", "r²SCAN": 147.9, "PBEsol": 135.0, "LDA": 132.1, "HSE06": 166.0}, {"member": "Y", "note": "The polar phase isn't kept in LDA.", "r²SCAN+rVV10": 134.7, "r²SCAN": 148.9, "PBEsol": 135.7, "HSE06": 167.4}, {"member": "Gd", "note": "No value, as the reversed state relaxed to a structure nearer to the tetragonal phase."}]}, {"quantity": "the barrier on the lowest free path found, in meV per formula unit", "methods_and_checks": ["DFT, from structures that the learned potential PET-MAD proposed. Each semilocal functional has its own relaxations, and any other method is a single point on those of r²SCAN+rVV10. A barrier is its top over the starting state, so it leaves out the larger climb from any lower structure on the way. On a free path the rows of atoms needn't reverse in step, so its barrier depends on the cell's size. The main method is r²SCAN+rVV10. The other methods have only the saddle that is highest in the main one. Barriers have no measured values. The nearest checks against measurements follow, for r²SCAN+rVV10. The steepest slope of a uniform reversal's energy against its polarisation, on the route where it's least, against the coercive fields along c of (111) HfO2 films with Ce, Y or Zr: 7.7 times as large on 5 values (mark 50%). This missed our marks. Films switch by nuclei and moving walls."], "members": [{"member": "La", "note": "No value, for a reason that its own record gives."}, {"member": "Al", "note": "Not every route had a reversed state to search towards. The free path began as the route across the cation planes. Its own record lists a doubt. The cell that is listed as the polar phase is strongly distorted, and lies 32% of the way to the tetragonal phase. On the route across the cation planes, in r²SCAN+rVV10, r²SCAN, PBEsol and LDA, an atom ends on another site than its own, as when it fills a vacancy. That hop is part of the route's energies and of the charge that it moves. The free path's top lies at 2.30 eV a cell in PET-MAD and 1.92 in r²SCAN+rVV10, where an atom has moved 0.67 Å from the path. So the search is a poor guide here, and it wasn't tested that this saddle still joins the two states.", "r²SCAN": 66.0, "PBEsol": 54.6, "LDA": 48.6, "HSE06": 69.9}, {"member": "Y", "note": "The polar phase isn't kept in LDA. Not every route had a reversed state to search towards.", "r²SCAN+rVV10": 59.7, "r²SCAN": 61.6, "PBEsol": 57.1, "HSE06": 66.4}, {"member": "Gd", "note": "No value, for a reason that its own record gives."}]}, {"quantity": "the polarisation that reverses across the cation planes, in μC/cm²", "methods_and_checks": ["DFT, from structures that the learned potential PET-MAD proposed. Each semilocal functional has its own relaxations, and any other method is a single point on those of r²SCAN+rVV10. The nearest checks against measurements follow, for r²SCAN+rVV10. The polarisation by the tetragonal route, against spontaneous ones inferred from Y-doped HfO2 films: 12% off on 3 values (mark 20%). This met our marks. That polarisation, against √3 times the remanent one of (111) HfO2 films with Ce, Y or Zr: 2.1 times as large on 5 values (mark 20%); the changes are 46% off; 2 of 2 go the right way. This missed our marks. A remanent value counts only the part of a film that is polar and switches."], "members": [{"member": "La", "note": "No value, as the reversed state relaxed to a structure nearer to the tetragonal phase."}, {"member": "Al", "note": "Its own record lists a doubt. The cell that is listed as the polar phase is strongly distorted, and lies 32% of the way to the tetragonal phase. On the route across the cation planes, in r²SCAN+rVV10, r²SCAN, PBEsol and LDA, an atom ends on another site than its own, as when it fills a vacancy. That hop is part of the route's energies and of the charge that it moves.", "r²SCAN": 79.7, "PBEsol": 77.8, "LDA": 78.5}, {"member": "Y", "note": "The polar phase isn't kept in LDA.", "r²SCAN+rVV10": 77.5, "r²SCAN": 78.9, "PBEsol": 77.1}, {"member": "Gd", "note": "No value, as the reversed state relaxed to a structure nearer to the tetragonal phase."}]}]}